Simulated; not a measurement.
{"material": "Pnma Pt₃Ge₂(100) on Pm-3m YZn(110)", "family": "joints between two conductors", "design": {"substrate": "YZn", "film": "Pt3Ge2", "fit": 1}, "method": "One abrupt interface between two stoichiometric slabs in vacuum, at 0 K, with the film strained to the substrate. Indices are on the axes of each space group's standard setting. Each crystal was relaxed beforehand in r²SCAN+rVV10 in VASP. The learned potential PET-MAD ranked its faces and endings, and with D3 chose the arrangement, and but for magnetic metals and some other magnets set the film's thinning and inner displacements and each slab's far face, which DFT holds as they are. r²SCAN+rVV10 in our DFT code (PAW, 480 eV, dipole correction) relaxed up to 6 Å on each side of the interface, and the same atoms of each slab alone, for up to three pairs of endings. The values are those of the pair with the highest work of separation less the cost of its two cuts, which is the potential's less what the bare slabs gain in DFT.", "check_against_measurements": {"summary": "The works were compared with published values for 30 pairs. The 6 pairs of solid elements, whose values rest on estimated surface energies, were 0.27 J/m² off (root mean square), but the 24 of a metal on a carbide, nitride or boride, mostly measured as liquid drops and then raised by 28% (the median by which the solid metals' calculated surface energies exceed their liquids' measured surface tensions), were 1.3 J/m² too high on average, and their differences hardly beat predicting none (1.15 against 1.26 J/m²). The work functions of 41 faces, nearly all of elements, were 0.31 eV off, and 0.11 eV too low on average. Works between other compounds, and the distance, are unchecked. About a fifth of the library was added after this comparison: most of its magnets, ordered alloys and semimetals, every crystal of over 24 atoms, and those with Pr, Nd or a noble gas.", "properties": {"work of separation": {"bar": "missed, with an error in a change of 1.18 J/m², against a bar of 0.45 and 1.44 for predicting no change", "least_change_taken_as_resolved": "1.45 J/m²"}, "contact potential": {"bar": "missed, with an error in a change of 0.41 eV, against a bar of 0.30 and 0.82 for predicting no change", "least_change_taken_as_resolved": "0.45 eV"}}}, "warnings": ["Only those faces of Pt₃Ge₂ that have small cells were tried, so it may have one of lower energy.", "Nothing tests how far the two crystals would react in time, or whether this interface could be grown. Other faces, endings or oxygen contents can give very different values."], "substrate": {"formula": "YZn", "space_group": "Pm-3m", "lattice_lengths_A": [3.553, 3.553, 3.553], "face": "(110)", "cells_in_the_ending": 1, "outer_planes_before_relaxing": "YZn, YZn at 2.5 Å", "on_the_relaxed_bare_face": "each element's outermost atom lies at a depth of 0.0 Å for Y and 0.1 Å for Zn", "bare_work_function_eV": 3.75}, "film": {"formula": "Pt3Ge2", "space_group": "Pnma", "lattice_lengths_A": [12.284, 7.568, 6.879], "face": "(100)", "cells_in_the_ending": 1, "outer_planes_before_relaxing": "Pt₄, Ge₄ at 1.1 Å, Pt₄ at 2.2 Å", "on_the_relaxed_bare_face": "each element's outermost atom lies at a depth of 0.0 Å for Pt and 0.7 Å for Ge", "note": "The lattice lengths are the unstrained crystal's, and the bare levels the strained film's.", "bare_work_function_eV": 5.05}, "fit": "2 cells of Pt₃Ge₂(100) on 6 of YZn(110), with [001] along [001], in 107.1 Å² and 140 atoms; the film is strained by +3.3% and −0.4% in the plane and −1.3% along its normal", "values": {"work_of_separation_J_per_m2": 3.61, "shortest_distance_across_A": 2.48, "contact_potential_eV": 1.3}, "standard_errors": {}, "definitions": {"work_of_separation_J_per_m2": "The energy to part the interface into two relaxed slabs, with the film still strained.", "shortest_distance_across_A": "The shortest distance between an atom of the substrate and one of the film.", "contact_potential_eV": "The film's work function less the substrate's, on the bare faces that join."}, "search": ["the learned potential PET-MAD, with D3's dispersion, relaxed 32 placings of 2 pairs of endings, and has a work of separation of 3.71 J/m² for this one", "YZn ends, before relaxing and in one cell of its face, in YZn, YZn at 2.5 Å", "Pt₃Ge₂ ends, before relaxing and in one cell of its face, in Pt₄, Ge₄ at 1.1 Å, Pt₄ at 2.2 Å"], "other_endings": ["in the same DFT with Pt₃Ge₂ ending in Pt₂, Ge₄ at 0.4 Å, Pt₂ at 0.8 Å, Pt₄ at 2.4 Å, which ranks 0.22 J/m² behind: contact potential +1.29 eV and work of separation 3.36 J/m², with a bare work function of 5.04 eV for Pt₃Ge₂ and Ge–Zn nearest across (its joined cell's furthest atom, of Ge, moved 2.00 Å; less sure, for a rearranged joined cell and a rearranged bare slab)"], "bonding": "shortest distance across 2.48 Å (Pt–Zn, the film's atom first); contacts within 1.17 times their covalent radii and 0.7 Å of both atoms' shortest: Pt–Zn 7.5 per nm² at 2.48–2.88 Å, Ge–Zn 1.9 per nm² at 2.69 Å, Pt–Y 10.3 per nm² at 2.78–3.65 Å, Ge–Y 7.5 per nm² at 2.96–3.28 Å", "structure": {"cell_A": [[7.106, 0.0, 0.0], [0.0, 15.074, 0.0], [0.0, 0.0, 35.84]], "symbols": "Y Zn Y Zn Y Zn Y Zn Y Zn Y Zn Y Zn Y Zn Y Zn Y Zn Y Zn Y Zn Y Zn Y Zn Y Zn Y Zn Y Zn Y Zn Y Zn Y Zn Y Zn Y Zn Y Zn Y Zn Y Zn Y Zn Y Zn Y Zn Y Zn Y Zn Pt Pt Ge Ge Ge Ge Pt Pt Pt Pt Pt Pt Ge Ge Ge Ge Pt Pt Pt Pt Pt Pt Ge Ge Ge Ge Pt Pt Pt Pt Pt Pt Ge Ge Ge Ge Pt Pt Pt Pt Pt Pt Ge Ge Ge Ge Pt Pt Pt Pt Pt Pt Ge Ge Ge Ge Pt Pt Pt Pt Pt Pt Ge Ge Ge Ge Pt Pt Pt Pt Pt Pt Ge Ge Ge Ge Pt Pt Pt Pt", "substrate_atoms": 60, "positions_from_the_learned_potential_A": [[7.1, 15.07, 6.59], [1.77, 2.51, 6.64], [0.0, 2.51, 9.08], [1.78, 15.07, 9.03], [0.0, 0.0, 11.57], [1.78, 2.51, 11.57], [7.1, 2.37, 13.95], [2.0, 15.07, 14.51], [7.1, 15.07, 17.24], [1.91, 2.12, 16.13], [7.1, 5.02, 6.59], [1.77, 7.53, 6.64], [0.0, 7.53, 9.08], [1.78, 5.02, 9.03], [0.0, 5.02, 11.57], [1.78, 7.54, 11.57], [7.1, 7.54, 14.36], [1.7, 4.99, 14.13], [7.11, 4.42, 16.84], [2.07, 7.54, 17.06], [7.1, 10.04, 6.59], [1.77, 12.55, 6.64], [0.0, 12.56, 9.08], [1.78, 10.05, 9.03], [0.0, 10.05, 11.57], [1.78, 12.56, 11.57], [7.11, 12.71, 13.95], [1.69, 10.1, 14.14], [7.1, 10.66, 16.84], [1.92, 12.97, 16.13], [3.55, 15.07, 6.59], [5.33, 2.51, 6.64], [3.56, 2.51, 9.08], [5.33, 15.07, 9.03], [3.55, 0.0, 11.57], [5.33, 2.51, 11.57], [3.55, 2.52, 13.88], [5.11, 0.0, 14.51], [3.55, 0.01, 17.49], [5.19, 2.12, 16.13], [3.55, 5.02, 6.59], [5.33, 7.53, 6.64], [3.56, 7.53, 9.08], [5.33, 5.02, 9.03], [3.55, 5.02, 11.57], [5.33, 7.54, 11.57], [3.55, 7.54, 14.28], [5.41, 4.99, 14.14], [3.55, 4.66, 16.73], [5.04, 7.54, 17.05], [3.55, 10.04, 6.59], [5.33, 12.55, 6.64], [3.56, 12.56, 9.08], [5.33, 10.05, 9.03], [3.55, 10.05, 11.57], [5.33, 12.56, 11.57], [3.55, 12.56, 13.88], [5.41, 10.1, 14.14], [3.55, 10.42, 16.73], [5.19, 12.97, 16.13], [1.47, 7.52, 29.25], [5.65, 7.52, 29.24], [3.55, 5.89, 28.92], [3.55, 9.14, 28.92], [7.1, 5.43, 28.81], [7.1, 2.07, 28.8], [2.09, 3.75, 28.59], [5.06, 3.75, 28.57], [1.77, 8.99, 26.98], [1.76, 6.04, 26.98], [5.29, 8.98, 26.96], [5.3, 6.06, 26.97], [1.79, 3.75, 26.02], [5.31, 3.75, 25.99], [7.1, 7.52, 25.85], [3.51, 7.52, 25.81], [0.01, 2.32, 24.82], [0.0, 5.19, 24.81], [3.54, 2.32, 24.79], [3.54, 5.19, 24.8], [0.06, 7.52, 23.36], [3.45, 7.52, 23.33], [5.32, 5.7, 22.92], [5.32, 9.35, 22.91], [1.77, 5.55, 22.88], [1.78, 1.95, 22.87], [7.01, 3.76, 22.45], [3.61, 3.73, 22.39], [7.1, 8.93, 21.01], [7.1, 6.11, 21.01], [3.56, 8.95, 21.0], [3.56, 6.1, 21.0], [7.1, 3.78, 19.93], [3.56, 3.69, 19.81], [1.77, 7.52, 19.76], [5.33, 7.52, 19.75], [1.64, 2.28, 18.61], [1.79, 5.23, 18.82], [5.46, 2.28, 18.61], [5.31, 5.23, 18.82], [1.47, 15.06, 29.25], [5.65, 15.05, 29.24], [3.55, 13.43, 28.92], [3.55, 1.61, 28.92], [7.1, 12.96, 28.81], [7.1, 9.61, 28.8], [2.09, 11.29, 28.59], [5.06, 11.29, 28.57], [1.77, 1.46, 26.98], [1.76, 13.58, 26.98], [5.29, 1.44, 26.96], [5.3, 13.6, 26.97], [1.79, 11.29, 26.02], [5.31, 11.29, 25.99], [7.1, 15.06, 25.85], [3.51, 15.06, 25.81], [0.01, 9.86, 24.82], [0.0, 12.72, 24.81], [3.54, 9.85, 24.79], [3.54, 12.73, 24.8], [0.06, 15.06, 23.31], [3.47, 15.06, 23.26], [5.31, 13.24, 22.91], [5.31, 1.81, 22.9], [1.78, 13.09, 22.88], [1.77, 9.49, 22.87], [7.01, 11.29, 22.45], [3.61, 11.31, 22.39], [7.1, 1.44, 20.96], [7.1, 13.61, 20.95], [3.55, 1.41, 20.85], [3.55, 13.64, 20.86], [7.1, 11.27, 19.93], [3.55, 11.35, 19.82], [1.72, 15.06, 19.82], [5.39, 15.06, 19.81], [1.79, 9.81, 18.82], [1.66, 12.76, 18.62], [5.31, 9.81, 18.81], [5.44, 12.76, 18.62]], "relaxed_positions_A": [[7.1, 15.07, 6.59], [1.77, 2.51, 6.64], [0.0, 2.51, 9.08], [1.78, 15.07, 9.03], [0.0, 0.0, 11.57], [1.78, 2.51, 11.57], [7.11, 2.33, 14.01], [2.01, 15.07, 14.64], [7.11, 15.06, 17.3], [1.95, 2.14, 16.22], [7.1, 5.02, 6.59], [1.77, 7.53, 6.64], [0.0, 7.53, 9.08], [1.78, 5.02, 9.03], [0.0, 5.02, 11.57], [1.78, 7.54, 11.57], [7.11, 7.54, 14.37], [1.66, 4.95, 14.18], [7.1, 4.43, 16.87], [2.1, 7.54, 17.12], [7.1, 10.04, 6.59], [1.77, 12.55, 6.64], [0.0, 12.56, 9.08], [1.78, 10.05, 9.03], [0.0, 10.05, 11.57], [1.78, 12.56, 11.57], [7.11, 12.75, 14.01], [1.66, 10.12, 14.18], [7.1, 10.65, 16.87], [1.95, 12.93, 16.22], [3.55, 15.07, 6.59], [5.33, 2.51, 6.64], [3.56, 2.51, 9.08], [5.33, 15.07, 9.03], [3.55, 0.0, 11.57], [5.33, 2.51, 11.57], [3.55, 2.54, 13.92], [5.09, -0.0, 14.64], [3.55, 0.0, 17.52], [5.16, 2.13, 16.21], [3.55, 5.02, 6.59], [5.33, 7.53, 6.64], [3.56, 7.53, 9.08], [5.33, 5.02, 9.03], [3.55, 5.02, 11.57], [5.33, 7.54, 11.57], [3.55, 7.54, 14.3], [5.44, 4.95, 14.18], [3.55, 4.74, 16.74], [5.0, 7.54, 17.11], [3.55, 10.04, 6.59], [5.33, 12.55, 6.64], [3.56, 12.56, 9.08], [5.33, 10.05, 9.03], [3.55, 10.05, 11.57], [5.33, 12.56, 11.57], [3.55, 12.54, 13.92], [5.44, 10.12, 14.18], [3.55, 10.34, 16.75], [5.15, 12.94, 16.21], [1.48, 7.52, 29.28], [5.65, 7.52, 29.27], [3.55, 5.9, 28.95], [3.56, 9.15, 28.95], [7.1, 5.43, 28.84], [7.1, 2.08, 28.83], [2.09, 3.75, 28.62], [5.06, 3.75, 28.6], [1.77, 9.0, 27.0], [1.77, 6.05, 27.0], [5.29, 8.98, 26.99], [5.3, 6.06, 26.99], [1.79, 3.76, 26.04], [5.31, 3.75, 26.02], [7.11, 7.52, 25.88], [3.52, 7.52, 25.84], [0.01, 2.32, 24.84], [0.01, 5.19, 24.84], [3.54, 2.32, 24.82], [3.54, 5.19, 24.82], [0.12, 7.53, 23.38], [3.39, 7.52, 23.36], [5.32, 5.75, 22.95], [5.32, 9.3, 22.95], [1.78, 5.49, 22.89], [1.78, 2.0, 22.88], [6.95, 3.76, 22.49], [3.69, 3.73, 22.44], [7.11, 8.93, 21.04], [7.11, 6.12, 21.04], [3.55, 8.95, 21.04], [3.55, 6.1, 21.04], [7.09, 3.79, 19.97], [3.56, 3.72, 19.86], [1.77, 7.53, 19.8], [5.33, 7.53, 19.79], [1.65, 2.32, 18.67], [1.8, 5.25, 18.85], [5.45, 2.31, 18.67], [5.31, 5.26, 18.84], [1.48, 15.06, 29.28], [5.65, 15.06, 29.27], [3.55, 13.44, 28.95], [3.56, 1.61, 28.95], [7.1, 12.97, 28.84], [7.1, 9.61, 28.83], [2.09, 11.29, 28.62], [5.06, 11.29, 28.6], [1.77, 1.46, 27.0], [1.77, 13.59, 27.0], [5.29, 1.44, 26.99], [5.3, 13.6, 26.99], [1.79, 11.29, 26.04], [5.31, 11.29, 26.02], [7.11, 15.06, 25.88], [3.52, 15.06, 25.84], [0.01, 9.86, 24.84], [0.01, 12.73, 24.84], [3.54, 9.86, 24.82], [3.54, 12.73, 24.82], [0.14, 15.06, 23.33], [3.4, 15.06, 23.28], [5.32, 13.29, 22.95], [5.32, 1.76, 22.95], [1.78, 13.04, 22.88], [1.78, 9.55, 22.89], [6.95, 11.29, 22.49], [3.69, 11.32, 22.44], [7.1, 1.43, 20.99], [7.1, 13.62, 20.99], [3.55, 1.41, 20.89], [3.55, 13.64, 20.89], [7.09, 11.26, 19.97], [3.56, 11.33, 19.87], [1.72, 15.06, 19.86], [5.37, 15.06, 19.85], [1.79, 9.8, 18.85], [1.67, 12.73, 18.67], [5.31, 9.79, 18.84], [5.43, 12.73, 18.67]], "largest_force_eV_per_A": 0.038}, "run_times": ["structure search with the learned potential PET-MAD and D3 (140 atoms): 306 s on 16 vCPUs (AMD EPYC).", "r²SCAN+rVV10 relaxation of a slab in our DFT code, 5 runs (60 to 140 atoms): 49 to 332 s each on 16 vCPUs (AMD EPYC).", "r²SCAN+rVV10 single point of a slab in our DFT code, 5 runs (60 to 140 atoms): 52 to 675 s each on 16 vCPUs (AMD EPYC, Intel Xeon)."]}